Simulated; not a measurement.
{"subject": "a clean grain boundary", "material": "Au (fcc)", "boundary": "Σ3 (771)/(113)[1-10] asymmetric tilt boundary", "method": "Plane-wave PAW DFT in our DFT code, at 0 K, without vibrations or spin–orbit coupling. The cell is a periodic bicrystal of 63 atoms, with two equivalent boundaries about 13 Å apart. r²SCAN relaxed its atoms (to 0.01 eV/Å, from a shaken start in place of the program's test for saddles) and its third vector, with the other two held at r²SCAN's bulk lattice. The boundary's energy is the bicrystal's excess over the perfect crystal, on the same k-points in the plane. The work of separation is the energy to part one boundary into two faces in the same repeat, so it has no plastic work and no larger reconstruction. The faces are as the cut leaves them, and may keep part of the boundary. r²SCAN relaxed the faces on a coarser mesh, and their energy is on the bicrystal's. The values in PBEsol and RPBE are single points on r²SCAN's structures, scaled evenly to each method's own bulk volume. The bicrystal's mesh has 88 k-points, a Gaussian smearing of 0.15 eV is extrapolated to none, and the smooth cutoff's middle is 450 eV in r²SCAN, 450 eV in PBEsol and 450 eV in RPBE. The search for lower electronic states was on for these energies.", "search": "Potentials only proposed the structures. 1,130 trials, many with annealing, varied the grains' slide and the boundary's number of atoms, in repeats of up to 2 coincidence cells. Most ran on the learned potential NEP89, and the learned potential PET-MAD ranked the best. The first two searches, which were independent, ended on the same energy. r²SCAN relaxed 2 candidates, and this is the lowest that ended soundly, or the simplest within 0.003 J/m² plus 0.7% of it. The cut is the weakest that the potential found among 46 flat and wavy ones, with the two weakest compared in r²SCAN.", "lab_check": "This sort missed its lab check, of clean boundaries in metals. The median of three of our higher-energy boundaries stood for a polycrystal. The energies were measured hot, and ours are at 0 K. Works of separation are unchecked.", "our_tests": "These are of samples from all our crystals. Of 62 boundaries searched again, about three times as long and from other seeds, 4 fell by 3 to 5% in energy and no other by over 1%. In 30, grains 1.7 times as thick changed the energy by 1.3% on average (at most 6.5%), and the excess volume by 0.03 Å (10% of its mean). Relaxing 13 again, with no symmetry and the program's own tolerances and test for saddles, left 12 within 0.5%, while one grain of the other transformed. On six, VASP's r²SCAN was within 3% of our DFT code's in the work of separation, and in the energy within 4%, or 0.003 J/m² for a twin of 0.02.", "doubts": ["Some of these results are doubtful; see the notes after them."], "geometry": {"disorientation_deg": 60.0, "lower_grain's_directions": {"x": "[1-10]", "y": "[1 1 -14]"}, "r²SCAN_lattice_constants_A": [4.124, 4.124, 4.124], "in_series": ["the misorientation of the (111) twin, on other planes through [1-10], at 29.5° (the plane's inclination to (111))"]}, "boundary_energy_J_m2": {"r²SCAN": 0.177, "PBEsol": 0.241, "RPBE": 0.146}, "work_of_separation_J_m2": {"r²SCAN": 1.86, "PBEsol": 2.11, "RPBE": 1.09}, "agreement": "The methods agree on the sign of the boundary's energy, and span 54% of r²SCAN's value. The methods agree on the sign of the work of separation, and span 55% of r²SCAN's value.", "r²SCAN_plain_faces": {"about": "r²SCAN relaxed the perfect crystal's slab, 14 Å thick or more and in its smallest repeat, at the flat cut on this plane that the potential found weakest. Where the grains' planes differ, it's the mean of their two slabs. The work to those faces is the work of that cleaving less the boundary's energy.", "work_of_cleaving_the_perfect_crystal_J_m2": 2.14, "work_of_separation_to_those_faces_J_m2": 1.96}, "r²SCAN_form": {"about": "A bond joins atoms within 3.52 Å. An atom is disturbed if its nearest shells, of twelve or more atoms, lie, as a root mean square, over a tenth of the shortest bond from their places in either grain. A hole's radius is the distance from its middle to the nearest nucleus. Counts are for one boundary.", "excess_volume_A3_per_A2": 0.17, "repeat_in_coincidence_cells": 1, "repeat's_area_A2": 42.3, "the_boundary's_plane_is": "no mirror or glide plane", "disturbed_atoms_per_nm2": 23.6, "net_bonds_missing_per_nm2": 9.5, "bonds_cut_in_separation_per_nm2": 40.2, "shortest_distances_A": {"bicrystal": {"Au–Au": 2.8}, "bulk": {"Au–Au": 2.92}}, "roomiest_hole's_radius_A": {"bicrystal": 2.21, "bulk": 2.06}}, "r²SCAN_sites": {"about": "The 12 most disturbed of the boundary's unlike sites, and then the bulk's.", "columns": ["element", "height_over_the_boundary_A", "in_each_repeat", "bonds", "shortest_bond_A", "mean_bond_A", "voronoi_volume_A3", "bader_charge_e"], "rows": [["Au", 0.28, 1, 12, 2.87, 2.92, 17.5, -0.01], ["Au", 1.51, 1, 12, 2.85, 2.91, 17.4, -0.01], ["Au", -0.93, 1, 12, 2.86, 2.91, 17.4, -0.01], ["Au", 1.19, 1, 11, 2.83, 2.94, 18.9, 0.0], ["Au", -2.12, 1, 11, 2.82, 2.87, 17.5, -0.02], ["Au", -0.06, 1, 11, 2.8, 2.9, 18.0, 0.0], ["Au", -1.32, 1, 11, 2.85, 2.97, 19.4, 0.01], ["Au", 2.74, 1, 11, 2.8, 2.89, 17.8, -0.01], ["Au", 0.17, 1, 10, 2.82, 2.91, 19.2, 0.0], ["Au", -3.15, 1, 11, 2.83, 2.91, 18.1, -0.01], ["Au", -2.86, 1, 12, 2.81, 2.95, 18.0, 0.01], ["Au", -4.46, 1, 12, 2.86, 2.93, 17.6, 0.0], ["Au", "bulk", null, 12, 2.92, 2.92, 17.5, 0.0]]}, "r²SCAN_structure": {"about": "The relaxed bicrystal, in Cartesian Å. One boundary lies at z = 13.23, and the other at about 1.", "cell": [[2.916, 0.0, 0.0], [-1.458, 14.509, 0.0], [0.0, -6.01, 26.452]], "atoms": ["Au 0.00 7.71 0.52", "Au 1.46 12.78 0.63", "Au 0.00 3.48 0.86", "Au 1.46 9.88 1.74", "Au 1.46 1.35 2.12", "Au 1.46 5.70 2.14", "Au 0.00 12.04 2.93", "Au 0.00 7.92 3.39", "Au 0.00 3.68 3.67", "Au 0.00 -0.27 3.95", "Au 1.46 10.15 4.63", "Au 1.46 5.96 4.97", "Au 1.46 1.82 5.26", "Au 0.00 12.38 5.79", "Au 0.00 8.23 6.23", "Au 0.00 4.01 6.54", "Au 0.00 0.00 7.02", "Au 1.46 10.50 7.49", "Au 1.46 6.28 7.80", "Au 1.46 2.13 8.24", "Au 1.46 -1.82 8.77", "Au 0.00 8.55 9.06", "Au 0.00 4.36 9.40", "Au 0.00 0.27 10.08", "Au 1.46 10.83 10.36", "Au 1.46 6.59 10.64", "Au 1.46 2.47 11.10", "Au 0.00 8.81 11.89", "Au 1.46 -1.35 11.91", "Au 0.00 4.63 12.29", "Au 1.46 11.03 13.17", "Au 0.00 1.73 13.40", "Au 1.46 6.80 13.51", "Au 0.00 -0.91 14.41", "Au 1.46 4.02 14.69", "Au 0.00 8.97 14.73", "Au 1.46 1.32 15.80", "Au 0.00 6.23 15.95", "Au 0.00 -3.41 15.96", "Au 1.46 -1.23 17.04", "Au 0.00 3.56 17.12", "Au 1.46 8.43 17.20", "Au 0.00 0.95 18.31", "Au 1.46 5.78 18.41", "Au 1.46 -3.88 18.44", "Au 0.00 -1.67 19.56", "Au 1.46 3.15 19.60", "Au 0.00 7.98 19.68", "Au 1.46 0.52 20.80", "Au 0.00 5.35 20.88", "Au 0.00 -4.34 20.92", "Au 1.46 -2.13 22.04", "Au 0.00 2.72 22.08", "Au 1.46 7.55 22.18", "Au 0.00 0.07 23.28", "Au 1.46 4.94 23.36", "Au 1.46 -4.78 23.45", "Au 0.00 -2.60 24.52", "Au 1.46 2.26 24.54", "Au 0.00 7.18 24.68", "Au 1.46 -0.47 25.75", "Au 0.00 4.48 25.79", "Au 0.00 -5.10 26.07"]}, "notes_on_the_results": {"doubts": ["So small an energy is sensitive to the k-points. "]}, "run_times": ["search for the boundary's low forms, on the learned potential NEP89 (in LAMMPS) and the learned potential PET-MAD, 2 runs: 301 to 323 s each on 16 vCPUs (AMD EPYC).", "r²SCAN relaxation of the bulk, in our DFT code (1 atoms): 11 s on 16 vCPUs (AMD EPYC).", "r²SCAN relaxation of one form of the boundary, with single points of it and of the perfect crystal, in our DFT code, 2 runs (62 to 63 atoms): 486 to 509 s each on 16 vCPUs (AMD EPYC, Intel Xeon).", "r²SCAN single points of the bicrystal and the perfect crystal, in our DFT code (63 atoms): 4,520 s on 16 vCPUs (Intel Xeon).", "search for the weakest cut, on the learned potential PET-MAD (63 atoms): 133 s on 16 vCPUs (AMD EPYC).", "r²SCAN relaxation and single point of the cleaved cell, in our DFT code, 3 runs (34 to 63 atoms): 893 to 3,570 s each on 16 vCPUs (Intel Xeon, Intel Xeon Platinum 8259CL).", "PBEsol relaxation of the bulk, in our DFT code (1 atoms): 11 s on 16 vCPUs (AMD EPYC).", "PBEsol single points of the bicrystal and the perfect crystal, in our DFT code (33 atoms): 1,555 s on 16 vCPUs (AMD EPYC 9755).", "PBEsol single point of the cleaved cell, in our DFT code (63 atoms): 1,090 s on 16 vCPUs (Intel Xeon 6975P-C).", "RPBE relaxation of the bulk, in our DFT code (1 atoms): 11 s on 16 vCPUs (AMD EPYC).", "RPBE single points of the bicrystal and the perfect crystal, in our DFT code (33 atoms): 1,834 s on 16 vCPUs (AMD EPYC 9755).", "RPBE single point of the cleaved cell, in our DFT code (63 atoms): 1,105 s on 16 vCPUs (Intel Xeon).", "search for the perfect crystal's weakest flat cut, on the learned potential PET-MAD (34 atoms): 30 s on 8 vCPUs (AMD EPYC).", "r²SCAN relaxation and single point of the cleaved cell, in our DFT code (12 atoms): 164 s on 8 vCPUs (AMD EPYC 9755)."]}